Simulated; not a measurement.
{"formula": "CsVS2", "space_group": "C2/c", "property": "relaxed structure and formation energy", "method": {"name": "r²SCAN+rVV10", "program": "dft"}, "notes": ["A learned potential took the relaxation's first steps, and DFT finished it. No distortion of lower symmetry was looked for, except any that an order of spins or orbitals brings, so the crystal may be unstable against one.", "The hull is built from a list of measured and predicted phases of these elements, in the same method. Most of those were relaxed by a learned potential and then loosely by DFT, which in a few left the potential's cell as it was.", "In our tests the cohesive energies of 22 transition metals missed by 0.4 eV per atom on average, and a compound carries its elements' errors in proportion.", "The formation energy is relative to bcc Cs, bcc V and orthorhombic S₈."], "caution": "Some of these results are doubtful; see the notes after them.", "structure": {"cell": {"a": 7.353, "b": 12.323, "c": 5.549, "beta": 111.68}, "sites": [["Cs", "4e", 0, 0.152, 0.25], ["V", "4e", 0, 0.5018, 0.25], ["S", "8f", 0.1839, 0.4009, 0.0939]], "relaxed_in": "r²SCAN+rVV10", "before_relaxation": {"source": "a calculated one, made by putting other elements into a structure from the Materials Project or the Crystallography Open Database and relaxing it with the learned potential PET-OMat", "space_group": "C2/c", "cell": {"a": 7.714, "b": 12.542, "c": 5.608, "beta": 111.27}, "sites": [["Cs", "4e", 0, 0.1487, 0.25], ["V", "4e", 0, 0.5021, 0.25], ["S", "8f", 0.1774, 0.4026, 0.093]]}}, "values": {"formation_energy_eV_per_atom": -1.349, "energy_above_hull_meV_per_atom": 66, "cohesive_energy_eV_per_atom": 4.32, "band_gap_eV": 0.39, "gap_is_direct": false, "least_direct_gap_eV": 0.56, "density_g_per_cm3": 3.53, "volume_Å3_per_atom": 29.2, "magnetic_order": "none", "dimensions_of_bonding": 3, "is_polar": false, "nearest_neighbours_Å": {"V–S": 2.23, "Cs–S": 3.57}, "neighbours": {"Cs": "8 S (2 at 3.57, 4 at 3.58 and 2 at 3.77 Å)", "V": "4 S (2 at 2.23 and 2 at 2.24 Å) and 2 V at 2.77 Å [VS₄ tetrahedron, angles 103 to 115°]", "S": "2 V at 2.23 and 2.24 Å (77° apart) and 4 Cs (1 at 3.57, 2 at 3.58 and 1 at 3.77 Å)"}, "lowest_mixture_of_other_formulas": [{"formula": "Cs3VS4", "space_group": "Pnma", "share_of_atoms": 0.667, "formation_energy_eV_per_atom": -1.453, "structure_is_from": "the Materials Project"}, {"formula": "VS", "space_group": "P6_3/mmc", "share_of_atoms": 0.333, "formation_energy_eV_per_atom": -1.338, "structure_is_from": "the Materials Project"}], "energy_above_that_mixture_meV_per_atom": 66}, "notes_on_the_results": {"notes": ["With a gap as narrow as this crystal's, r²SCAN+rVV10 can put the wrong valley lowest, as it does in Ge.", "Through its 4 S, V shares edges with 2 V. That count leaves out Cs.", "Learned potentials relaxed some other structures of this formula and put them higher, and DFT didn't calculate them. The nearest are in space groups R-3m, R3m and P-3m1, and are estimated to lie about 75, 85 and 100 meV per atom higher.", "The relaxed crystal is itself among the listed phases, one from Alexandria.", "No lower state came from starting with parallel or opposed spins.", "The band gap is indirect, from a point near k = (0.19, 1, −0.39) to the zone-boundary point k = (0.5, 0.5, 0). The least direct gap lies at Γ. Here k is in the reciprocal axes of the conventional cell.", "In r²SCAN+rVV10, a gap as narrow as this crystal's is often half the real one, or less."], "on_the_method": {"known_error": "On compounds with a large volume per atom in our tests, it missed measured formation enthalpies by 0.06 eV per atom and volumes by 1.7% on average. Its competing phases and elements may have used any of our builds. Put on one zero, their energies agreed within 0.13 meV per atom in nine of ten, but about one magnetic run in fifty ended in another state."}}, "run_times": {"relaxation_and_ground_state": ["r²SCAN+rVV10 single point, 6 runs (8 atoms): from 12 s (48 k-points, light settings) to 34 s (48 k-points, spin-polarised, light settings) on 4 vCPUs, summing to 2.2 min.", "r²SCAN+rVV10 relaxation (8 atoms, 80 k-points, 6 steps): 5 s on 16 vCPUs (AMD EPYC).", "r²SCAN+rVV10 single point with band energies (8 atoms, 120 k-points, bands at 188 k-points): 11 s on 16 vCPUs (Intel Xeon).", "r²SCAN+rVV10 single point with band energies, 2 runs (8 atoms, 120 k-points): 24 s (bands at 17 k-points) and 25 s (bands at 32 k-points) on 4 vCPUs (Intel Xeon).", "Together these used 16 vCPU-minutes."]}}